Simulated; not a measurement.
{"formula": "UPdGa5", "space_group": "P4/mmm", "property": "phonon-limited electrical resistivity", "method": {"name": "An attempt at harmonic phonons and their coupling to each spin's electrons by linear response in PBEsol, without spin–orbit coupling, and then at the Boltzmann equation with the spins held as they came out, whose result our own script scales to the converged plasma energies", "program": "dft"}, "notes": ["Magnons and disorder of the spins are left out. They add to the resistivity and mix the two spins' currents, the more so the nearer the ordering temperature is, which isn't calculated here. PBEsol treats the f electrons of U as ordinary band electrons, which is wrong where they are nearly localised. Spin–orbit coupling, which mixes the spins, is left out too, and may matter with U.", "These numbers are for spins that are held in order, which can itself make directions differ. If the real crystal orders only below 300 K, or not at all, then at 300 K its current isn't polarised, and any disordered moments may scatter more than the phonons do.", "It's in PBEsol since we don't run r²SCAN's linear response on magnets.", "The remaining notes are on the crystal's structure and ground state.", "A partly filled 5f shell has several states in r²SCAN, and a calculation can end in one that is up to 0.1 eV per atom above the lowest, with another gap and another ranking of the magnetic orders. In our tests, r²SCAN's volumes for metals with moments on uranium ran from 4% too small to 7% too large.", "DFT can miss strong correlation in the 5f bands of uranium, so the real states at the Fermi level may be quite different.", "r²SCAN can give a metal moments that are too large, or that the real one lacks, and can choose the wrong order."], "caution": "Some of these results are doubtful; see the notes after them.", "structure": {"cell": {"a": 4.319, "c": 6.894}, "sites": [["U", "1a", 0, 0, 0], ["Pd", "1b", 0, 0, 0.5], ["Ga", "1c", 0.5, 0.5, 0], ["Ga", "4i", 0, 0.5, 0.2975]], "relaxed_in": "r²SCAN", "starting_structure": "a calculated one from the Open Quantum Materials Database"}, "values": {"resistivity_300K_microohm_cm": null}, "ground_state": {"method": "r²SCAN", "program": "dft", "energy_above_hull_meV_per_atom": 0, "magnetic_order": "antiferromagnetic"}, "notes_on_the_results": {"notes": ["No value is given. It is a semimetal or a poor metal, with a plasma energy of 1.35 eV and 1.19 states per eV per atom in PBEsol for both spins together, whose few or slow carriers depend too much on the functional and the mesh.", "The run's numbers follow all the same. They may be far off.", "The DFT code relaxed the crystal again in PBEsol, starting from the ground state's magnetic order, where its volume is 3.2% smaller. The moments within its atoms' spheres are 22% below the ground state's. Linear response gave its harmonic phonons and their coupling to each spin's electrons, on a mesh that stands for a supercell 14 Å wide.", "With the spins held as they came out, the Boltzmann equation gives a perfect crystal 138 μΩ cm from phonons at 300 K, as the inverse of its mean conductivity. It is 131 in the plane of a and b, and 153 along c. The mean free path, weighted by the current, is 3.51 nm.", "Carriers, in PBEsol: those of each spin have a plasma energy of 0.96 eV and 0.60 states per eV per atom, with λ = 0.23 and λ_tr = 0.31. λ_tr counts each collision by how much it turns the current.", "The two spins conduct alike along every direction, so the current isn't polarised.", "By Drude's formula, the resistivity is scaled from the plasma energies on the Fermi surface's mesh to the converged ones. On half as many points along each axis of that mesh, it differs by up to 9%. For any spin that carries much of the current, the full mesh's density of states is within 3% of the converged one. The phonons' own mesh wasn't refined. The phonons were calculated directly at none of the wavevectors that would double the magnetic cell, so an instability there could be missed.", "The remaining notes are on the crystal's structure and ground state.", "The ground state's moments on uranium are the spins alone, without the orbital moments that spin–orbit coupling brings. The real moments on uranium, and their order, may be quite different, and in many such metals they vanish."], "on_the_method": {"known_error": "It leaves out magnons and disorder of the spins, and in our tests it gave 0.24 to 0.79 times the measured resistivities of seven magnets that are ordered at 300 K, and Fe's current a polarisation of 21%, against 77% measured in a film (arXiv:2412.20531), but no crystal in those tests has f electrons among its bands. Those runs had passed the checks that this one failed."}}, "run_times": {"this_property": ["PBEsol single point, 2 runs (14 atoms, spin-polarised): 12 s (32 k-points) and 44 s (392 k-points) on 4 vCPUs (AMD EPYC).", "PBEsol relaxation (14 atoms, 147 k-points, spin-polarised, 5 steps): 50 s on 16 vCPUs (AMD EPYC).", "PBEsol DFPT electron–phonon coupling with its ground state and Boltzmann resistivity (14 atoms, 72 k-points, 9-point q-mesh, 1,944-point fine k- and q-mesh, spin-polarised): 70 min on 60 vCPUs (Intel Xeon).", "Together these used 71 vCPU-hours."]}}